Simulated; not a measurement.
{"formula": "HfTa2Mo", "space_group": "Immm", "property": "orbital make-up of the electronic states", "method": {"name": "r²SCAN, with Löwdin's projections of the states", "program": "our DFT code", "known_error": "In our tests on 61 crystals, our DFT code and VASP agreed within 0.05 eV on a centre and 1 point on a share nine times in ten, but another choice of orbitals often changes a share by 10 to 60% of itself, and typically moves a centre by 0.1 eV, or by 0.3 for an early metal's d and 0.7 for a metal's p."}, "notes": ["Our DFT code projects the states on free atoms' orbitals, made orthogonal by Löwdin's method, and our own script averages over energy, so counts and shares are approximate.", "A shell's centre is the mean energy of the middle 80% of its filled states, over all its element's atoms, and its marks are the means around their 10% and 90% points. Its count includes its share of the bonds, so a formally empty shell has one too.", "Energies are from the Fermi level, and states are counted down to −17 eV. A shell may have gaps between its marks, so its centre is a mean and needn't be a level. Weight in a distant band can pull a mark far out, and the centre too.", "Densities of states are of both spins, and are converged to about 5%, except beside narrow peaks and in dips. Those at the Fermi level are averaged over about 0.1 eV, so beside a steep edge they take in its tail.", "The rest of the states lies in shells that aren't named, such as most elements' outer s, or in no orbital, as between the atoms. Most metals' empty p shells aren't projected on, so their neighbours' counts and shares take in part of that weight.", "These states are calculated without spin–orbit coupling, which would split Hf 5d and Ta 5d."], "structure": {"cell": {"a": 3.282, "b": 4.731, "c": 9.406}, "sites": [["Hf", "2a", 0, 0, 0], ["Ta", "4j", 0.5, 0, 0.2691], ["Mo", "2c", 0.5, 0.5, 0]], "relaxed_in": "r²SCAN", "starting_structure": "a calculated one from the Alexandria database"}, "values": {"filled_shells": {"Hf 5d": {"electrons_per_atom": 3.0, "centre_eV": -1.81, "lower_mark_eV": -3.8, "upper_mark_eV": -0.3}, "Ta 5d": {"electrons_per_atom": 4.0, "centre_eV": -1.79, "lower_mark_eV": -3.7, "upper_mark_eV": -0.3}, "Mo 4d": {"electrons_per_atom": 5.4, "centre_eV": -1.8, "lower_mark_eV": -3.6, "upper_mark_eV": -0.5}}, "states_at_the_fermi_level_per_eV_per_atom": 0.94, "mean_states_per_eV_per_atom_in_ranges_from_the_fermi_level": {"−1.5 to 0 eV": 1.38, "−0.3 to 0 eV": 1.14, "0 to 0.3 eV": 0.87, "0 to 1.5 eV": 0.58}, "shares_at_the_fermi_level_percent": {"Ta 5d": 49, "Hf 5d": 18, "Mo 4d": 18, "the rest": 14}, "states_at_the_fermi_level_per_eV_per_atom_of_its_element": {"Hf 5d": 0.69, "Ta 5d": 0.92, "Mo 4d": 0.69}}, "ground_state": {"method": "r²SCAN", "program": "our DFT code", "energy_above_hull_meV_per_atom": 58, "magnetic_order": "none"}, "notes_on_the_results": {"notes": ["Within 1.5 eV of the Fermi level the density of states, per eV and atom and averaged over about 0.1 eV, is highest (1.77) at the lower end of that range. Within 1.5 eV of the Fermi level it is lowest (0.36) at the upper end of that range."]}, "run_times": {"this_property": ["Our DFT code, r²SCAN single point with density of states (4 atoms, 11×11×11 k-mesh, 21×21×21 k-mesh for the density of states): 18 s on 16 vCPUs (AMD EPYC)."]}}